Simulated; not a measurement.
{"material": "Rh₂Si on BP(001)", "family": "semiconductors under one contact", "design": {"semiconductor": "BP", "face": "(001)", "contact": "Rh2Si"}, "name": "Rh₂Si on BP(001)", "semiconductor": "BP", "semiconductor_face": "(001)", "contact": "Rh2Si", "contact_structure": "Co₂Si type", "contact_space_group": "Pnma", "spin": "none, so any magnetic order is left out", "terminating_element": null, "segregated_element": null, "method": "Periodic cells of alternating semiconductor and contact, each with two interfaces and its own orientation of the contact, which takes the strain. The learned potential PET-MAD chose each cell's endings and arrangement. Our DFT code then relaxed all but the semiconductor's middle in r²SCAN (PAW, 480 eV). A barrier joins r²SCAN's Fermi level to the bulk's HSE06 band edges through the electrostatic potential in that middle, with spin–orbit coupling in the valence edge. It and the interface energy are means of the cell's two interfaces. The interface energy is against the bulk semiconductor and the strained contact, whose strain energy is the learned potential's, at the chemical potentials given, which are in the middle of any range that is left free, and against the pure element for any added atoms. That with no reservoir has each cell at the potentials that favour it least, of those that the two crystals allow. A relaxation has settled once its forces are under 0.12 eV/Å and the next step promises under 0.03 eV, or once they are under 0.35 eV/Å and two steps have gained under 0.03 eV.", "check_against_measurements": {"summary": "The calculated electron barriers were compared with 84 published values, for cleanly laid metals and a few silicides on 16 semiconductors, and their difference between two semiconductors under one contact was 0.42 eV off (root mean square), or 0.38 eV without two partly finished cases. Diamond, SiC, GaN and ZnO were then set aside, as their barriers had been 0.6 to 1.2 eV off in separate checks of changing the contact, and on the other eleven it was 0.30 eV off, against 0.58 eV for predicting none, with barriers that were 0.16 eV too low on average, and nearly 0.4 eV on ZnS, ZnTe and CdTe. The difference between two contacts on one III–V crystal was worse than predicting none, and so was that between two nitrides or other such compounds on Si or Ge. On Ge, counting a later comparison, six of the seven contacts that were calculated under 0.35 eV measure 0.49 to 0.60. The ordered alloys, InAs, GaSb, AlSb, AlP, BP, BAs, BeTe, CdSe, the polar faces of CdS, compound contacts on any of these but Si and Ge, hole barriers, interface energies and the effect of changing the face are unchecked.", "properties": {"electron barrier": {"bar": "missed, with an error in a change of 0.42 eV, against a bar of 0.40 and 1.50 for predicting no change, once two partly finished cases are counted", "least_change_taken_as_resolved": "0.45 eV"}}, "failed": {"a barrier's change between two contacts on one III–V crystal": "an error in a change of 0.22 eV, against a bar of 0.40 and 0.17 for predicting no change", "a barrier's change between two nitrides or other such compounds on Si or Ge": "an error in a change of 0.36 eV, against a bar of 0.40 and 0.26 for predicting no change"}}, "notes": ["with one cell, the barrier is that of the arrangement found, and another search could give a different one", "every interface is clean and at 0 K; the search lets the outer 3 to 4 Å of each crystal mix, which for a reactive metal can take up most or all of the contact, as that may be only 11 Å thick", "the search is short and can miss the lowest arrangement, and the barriers have no image lowering or band bending", "the k-mesh is shifted to leave out the zone's centre, so states at a band's very edge aren't sampled; a negative barrier means that the Fermi level lies in the band, and its size is rough", "VASP supplied the band edges' small steps from the k-mesh to the true extrema, and the spin–orbit shift"], "caution": "Some of these results are doubtful; see the notes after them.", "electron_barrier_eV": 1.31, "hole_barrier_eV": 0.64, "hse06_band_gap_eV": 1.95, "interface_energy_J_per_m2": 1.26, "interface_energy_with_no_reservoir_J_per_m2": 1.78, "values_are": "means over the cells", "cells_without_a_result": 0, "barrier_standard_error_eV": 0.14, "barrier_standard_error_is": "from the 0.14 eV by which such a contact's cells usually scatter", "chemical_potentials_against_the_elements_eV": {"B": -0.48, "P": -0.48, "Rh": -0.56, "Si": -1.12}, "cells": [{"contact_face": "(001)", "contact_strains_percent": [0.7, -4.7], "area_angstrom2": 61.6, "formula": "B54P61Rh47Si24", "electron_barrier_eV": 1.31, "hole_barrier_eV": 0.64, "interface_energy_J_per_m2": 1.26, "k_mesh": [4, 4, 1], "largest_force_eV_per_angstrom": 0.087, "relaxation_settled": true, "thickest_mixed_layer_angstrom": 0.0, "contact_atoms": 71, "contact_atoms_over_3.6_angstrom_from_the_semiconductors": 51, "structure_from_the_learned_potential": {"lattice_angstrom": [[6.409, 0.0, 0.0], [0.0, 9.614, 0.0], [2.974, -1.203, 37.682]], "species": ["Rh", "Rh", "Rh", "Si", "Si", "Si", "Rh", "Rh", "Rh", "Si", "Si", "Rh", "Si", "Rh", "Rh", "Rh", "Rh", "Rh", "P", "P", "P", "P", "P", "P", "B", "B", "B", "B", "B", "B", "P", "P", "P", "P", "P", "P", "B", "B", "B", "B", "B", "B", "P", "P", "P", "P", "P", "P", "B", "B", "B", "B", "B", "B", "P", "P", "P", "P", "P", "P", "B", "B", "B", "B", "B", "B", "P", "P", "P", "P", "P", "P", "B", "B", "B", "B", "B", "B", "P", "P", "P", "P", "P", "P", "B", "B", "B", "B", "B", "B", "P", "P", "P", "P", "P", "P", "B", "B", "B", "B", "B", "B", "P", "P", "P", "P", "P", "P", "B", "B", "B", "B", "B", "B", "P", "P", "P", "P", "P", "P", "B", "B", "B", "B", "B", "B", "P", "P", "P", "P", "P", "P", "P", "Rh", "Rh", "Rh", "Rh", "Si", "Rh", "Si", "Si", "Rh", "Rh", "Rh", "Si", "Si", "Si", "Rh", "Rh", "Rh", "Rh", "Rh", "Rh", "Si", "Si", "Si", "Rh", "Rh", "Rh", "Rh", "Rh", "Rh", "Si", "Si", "Si", "Rh", "Rh", "Rh", "Rh", "Rh", "Rh", "Si", "Si", "Si", "Rh", "Rh", "Rh", "Rh", "Rh", "Rh", "Si", "Si", "Si", "Rh", "Rh", "Rh"], "cartesian_positions_angstrom": [[5.119, 6.35, -14.628], [0.85, 3.198, -14.556], [3.023, 0.066, -14.286], [0.849, 5.544, -14.063], [5.114, 8.648, -14.01], [3.007, 2.386, -13.978], [2.678, 6.986, -13.746], [0.415, 0.43, -13.566], [4.718, 3.806, -13.572], [0.005, 2.642, -12.492], [4.099, 5.757, -12.452], [0.393, 7.184, -12.374], [2.043, 8.83, -12.201], [1.976, 4.65, -12.048], [4.599, 1.44, -11.903], [4.317, 8.163, -11.817], [1.967, 1.739, -11.802], [5.814, 4.863, -11.255], [1.48, 6.323, -10.415], [4.841, 3.059, -10.217], [4.69, 6.58, -10.181], [4.805, 0.016, -10.173], [1.707, 3.226, -10.179], [1.662, 0.125, -10.157], [6.36, 6.369, -9.137], [3.086, 6.436, -9.138], [0.019, 9.611, -9.094], [0.043, 3.161, -9.083], [3.268, 3.222, -9.045], [3.228, 0.034, -9.009], [0.014, 7.992, -7.973], [3.193, 4.838, -7.963], [6.389, 4.789, -7.957], [3.169, 8.014, -7.945], [0.036, 1.586, -7.925], [3.231, 1.625, -7.895], [4.805, 7.996, -6.832], [1.588, 4.808, -6.817], [4.797, 4.821, -6.812], [1.588, 8.009, -6.799], [4.836, 1.61, -6.786], [1.62, 1.601, -6.778], [1.599, 3.211, -5.666], [1.598, 6.406, -5.672], [1.605, -0.005, -5.661], [4.807, 3.216, -5.668], [4.811, 6.412, -5.673], [4.814, -0.009, -5.68], [3.211, -0.005, -4.534], [3.204, 3.208, -4.533], [3.205, 6.409, -4.537], [6.411, -0.003, -4.533], [6.408, 3.212, -4.531], [6.409, 6.41, -4.533], [3.205, 1.602, -3.399], [3.205, 4.807, -3.399], [3.205, 8.012, -3.399], [6.409, 1.602, -3.399], [6.409, 4.807, -3.399], [6.409, 8.012, -3.399], [4.807, 8.012, -2.266], [4.807, 1.602, -2.266], [4.807, 4.807, -2.266], [1.602, 8.012, -2.266], [1.602, 1.602, -2.266], [1.602, 4.807, -2.266], [4.807, 9.614, -1.133], [4.807, 3.205, -1.133], [4.807, 6.409, -1.133], [1.602, 9.614, -1.133], [1.602, 3.205, -1.133], [1.602, 6.409, -1.133], [0.0, 6.409, 0.0], [0.0, 0.0, 0.0], [0.0, 3.205, 0.0], [3.205, 6.409, 0.0], [3.205, 0.0, 0.0], [3.205, 3.205, 0.0], [0.0, 8.012, 1.133], [0.0, 1.602, 1.133], [0.0, 4.807, 1.133], [3.205, 8.012, 1.133], [3.205, 1.602, 1.133], [3.205, 4.807, 1.133], [1.602, 4.807, 2.266], [1.602, 8.012, 2.266], [1.602, 1.602, 2.266], [4.807, 4.807, 2.266], [4.807, 8.012, 2.266], [4.807, 1.602, 2.266], [1.602, 6.409, 3.399], [1.602, 0.0, 3.399], [1.602, 3.205, 3.399], [4.807, 6.409, 3.399], [4.807, 0.0, 3.399], [4.807, 3.205, 3.399], [3.198, 3.2, 4.529], [3.195, 6.413, 4.528], [3.201, 0.003, 4.527], [0.006, 3.2, 4.542], [0.01, 6.409, 4.542], [0.005, 0.003, 4.541], [3.185, 4.804, 5.65], [3.194, 8.021, 5.656], [3.198, 1.597, 5.669], [0.008, 4.801, 5.678], [0.013, 8.016, 5.677], [0.009, 1.6, 5.694], [4.781, 4.81, 6.753], [4.795, 8.005, 6.765], [4.793, 1.605, 6.802], [1.619, 8.032, 6.834], [1.616, 4.794, 6.838], [1.62, 1.592, 6.844], [4.776, 6.396, 7.873], [4.779, 3.242, 7.902], [4.788, 9.586, 7.906], [1.63, 6.423, 7.955], [1.635, 3.174, 8.002], [1.62, 0.012, 8.035], [6.361, 6.401, 8.962], [6.374, 3.206, 9.01], [6.352, 9.61, 9.084], [3.257, 6.394, 9.111], [3.267, 0.001, 9.161], [3.257, 3.198, 9.17], [0.03, 4.833, 10.086], [5.98, 1.626, 10.102], [6.188, 7.954, 10.134], [3.64, 1.585, 10.301], [3.366, 7.986, 10.305], [3.264, 4.82, 10.315], [1.472, 7.655, 11.393], [1.488, 5.214, 11.789], [5.107, 4.897, 11.872], [0.59, 2.499, 11.939], [4.883, 7.886, 12.097], [1.052, 0.069, 12.529], [3.077, 1.347, 12.584], [3.345, 6.229, 12.686], [4.867, 2.772, 12.717], [1.257, 7.366, 13.643], [5.646, 0.805, 13.74], [3.348, 4.172, 13.846], [5.928, 5.916, 14.073], [3.794, 9.131, 14.109], [1.644, 2.66, 14.14], [5.956, 3.614, 14.638], [3.792, 6.867, 14.784], [1.669, 0.295, 14.806], [1.575, 5.239, 15.529], [3.771, 1.934, 15.475], [5.919, 8.326, 15.544], [3.691, 4.309, 16.246], [5.864, 1.093, 16.221], [1.608, 7.549, 16.254], [1.336, 2.58, 16.507], [3.514, 8.988, 16.571], [5.57, 5.736, 16.515], [3.148, 6.303, 17.571], [5.29, 3.083, 17.526], [1.033, 9.534, 17.566], [0.764, 4.551, 17.818], [2.924, 1.362, 17.833], [5.048, 7.725, 17.857], [2.882, 3.7, 18.53], [5.031, 0.51, 18.558], [0.743, 6.925, 18.547], [0.754, 2.112, 19.306], [2.876, 8.521, 19.311], [5.025, 5.309, 19.275], [2.908, 6.174, 20.021], [5.046, 2.903, 19.973], [0.777, 9.368, 20.021], [1.038, 4.713, 20.263], [3.159, 1.474, 20.3], [5.279, 7.926, 20.289], [3.487, 4.152, 21.259], [5.613, 0.925, 21.337], [1.305, 7.412, 21.332], [1.608, 2.713, 21.615], [3.745, 9.128, 21.686], [5.866, 5.928, 21.533], [3.756, 6.762, 22.288], [5.902, 3.547, 22.273], [1.631, 0.383, 22.368]]}, "structure_relaxed_in_r2scan": {"lattice_angstrom": [[6.409, 0.0, 0.0], [0.0, 9.614, 0.0], [3.047, -1.188, 37.743]], "species": ["Rh", "Rh", "Rh", "Si", "Si", "Si", "Rh", "Rh", "Rh", "Si", "Si", "Rh", "Si", "Rh", "Rh", "Rh", "Rh", "Rh", "P", "P", "P", "P", "P", "P", "B", "B", "B", "B", "B", "B", "P", "P", "P", "P", "P", "P", "B", "B", "B", "B", "B", "B", "P", "P", "P", "P", "P", "P", "B", "B", "B", "B", "B", "B", "P", "P", "P", "P", "P", "P", "B", "B", "B", "B", "B", "B", "P", "P", "P", "P", "P", "P", "B", "B", "B", "B", "B", "B", "P", "P", "P", "P", "P", "P", "B", "B", "B", "B", "B", "B", "P", "P", "P", "P", "P", "P", "B", "B", "B", "B", "B", "B", "P", "P", "P", "P", "P", "P", "B", "B", "B", "B", "B", "B", "P", "P", "P", "P", "P", "P", "B", "B", "B", "B", "B", "B", "P", "P", "P", "P", "P", "P", "P", "Rh", "Rh", "Rh", "Rh", "Si", "Rh", "Si", "Si", "Rh", "Rh", "Rh", "Si", "Si", "Si", "Rh", "Rh", "Rh", "Rh", "Rh", "Rh", "Si", "Si", "Si", "Rh", "Rh", "Rh", "Rh", "Rh", "Rh", "Si", "Si", "Si", "Rh", "Rh", "Rh", "Rh", "Rh", "Rh", "Si", "Si", "Si", "Rh", "Rh", "Rh", "Rh", "Rh", "Rh", "Si", "Si", "Si", "Rh", "Rh", "Rh"], "cartesian_positions_angstrom": [[5.075, 6.331, -14.632], [0.769, 3.223, -14.622], [3.063, 0.075, -14.196], [0.826, 5.57, -14.115], [5.141, 8.618, -14.015], [2.916, 2.391, -13.989], [2.646, 6.99, -13.754], [0.422, 0.453, -13.629], [4.663, 3.776, -13.606], [-0.006, 2.639, -12.544], [4.023, 5.719, -12.493], [0.378, 7.15, -12.386], [1.997, 8.81, -12.2], [1.892, 4.574, -12.099], [4.591, 1.465, -11.904], [4.296, 8.157, -11.827], [1.946, 1.74, -11.802], [5.725, 4.819, -11.317], [1.474, 6.273, -10.435], [4.826, 3.053, -10.213], [4.722, 6.555, -10.195], [4.806, 0.019, -10.176], [1.684, 3.212, -10.159], [1.67, 0.112, -10.146], [6.38, 6.377, -9.126], [3.098, 6.433, -9.168], [0.023, 9.613, -9.098], [0.025, 3.16, -9.076], [3.255, 3.219, -9.043], [3.238, 0.04, -9.015], [0.029, 7.999, -7.973], [3.187, 4.838, -7.966], [6.38, 4.79, -7.954], [3.181, 8.011, -7.962], [0.029, 1.581, -7.918], [3.231, 1.624, -7.894], [4.812, 7.995, -6.84], [1.586, 4.808, -6.82], [4.792, 4.823, -6.812], [1.603, 8.01, -6.806], [4.831, 1.609, -6.781], [1.619, 1.6, -6.78], [1.598, 3.211, -5.669], [1.6, 6.408, -5.677], [1.611, -0.006, -5.664], [4.804, 3.216, -5.668], [4.811, 6.414, -5.676], [4.814, -0.011, -5.68], [3.212, -0.006, -4.534], [3.202, 3.207, -4.533], [3.205, 6.41, -4.54], [6.413, -0.005, -4.535], [6.407, 3.213, -4.532], [6.41, 6.41, -4.536], [3.205, 1.602, -3.399], [3.205, 4.807, -3.399], [3.205, 8.012, -3.399], [6.409, 1.602, -3.399], [6.409, 4.807, -3.399], [6.409, 8.012, -3.399], [4.807, 8.012, -2.266], [4.807, 1.602, -2.266], [4.807, 4.807, -2.266], [1.602, 8.012, -2.266], [1.602, 1.602, -2.266], [1.602, 4.807, -2.266], [4.807, 9.614, -1.133], [4.807, 3.205, -1.133], [4.807, 6.409, -1.133], [1.602, 9.614, -1.133], [1.602, 3.205, -1.133], [1.602, 6.409, -1.133], [0.0, 6.409, 0.0], [0.0, 0.0, 0.0], [0.0, 3.205, 0.0], [3.205, 6.409, 0.0], [3.205, 0.0, 0.0], [3.205, 3.205, 0.0], [0.0, 8.012, 1.133], [0.0, 1.602, 1.133], [0.0, 4.807, 1.133], [3.205, 8.012, 1.133], [3.205, 1.602, 1.133], [3.205, 4.807, 1.133], [1.602, 4.807, 2.266], [1.602, 8.012, 2.266], [1.602, 1.602, 2.266], [4.807, 4.807, 2.266], [4.807, 8.012, 2.266], [4.807, 1.602, 2.266], [1.602, 6.409, 3.399], [1.602, 0.0, 3.399], [1.602, 3.205, 3.399], [4.807, 6.409, 3.399], [4.807, 0.0, 3.399], [4.807, 3.205, 3.399], [3.195, 3.199, 4.53], [3.192, 6.411, 4.528], [3.2, 0.0, 4.527], [0.004, 3.2, 4.543], [0.008, 6.407, 4.542], [0.002, -0.0, 4.541], [3.181, 4.805, 5.65], [3.188, 8.018, 5.656], [3.192, 1.593, 5.666], [0.005, 4.801, 5.678], [0.007, 8.013, 5.677], [0.001, 1.596, 5.689], [4.775, 4.807, 6.752], [4.787, 8.002, 6.768], [4.783, 1.6, 6.799], [1.611, 8.027, 6.834], [1.61, 4.795, 6.838], [1.611, 1.587, 6.838], [4.772, 6.391, 7.878], [4.764, 3.236, 7.894], [4.773, 9.584, 7.904], [1.621, 6.426, 7.958], [1.621, 3.17, 7.986], [1.604, 0.006, 8.024], [6.356, 6.4, 8.98], [6.362, 3.207, 8.998], [6.334, 9.604, 9.081], [3.244, 6.391, 9.111], [3.245, -0.005, 9.158], [3.236, 3.196, 9.16], [0.035, 4.819, 10.089], [5.969, 1.628, 10.098], [6.169, 7.96, 10.143], [3.62, 1.584, 10.293], [3.342, 7.985, 10.287], [3.26, 4.814, 10.3], [1.454, 7.682, 11.401], [1.496, 5.213, 11.801], [5.091, 4.886, 11.869], [0.658, 2.408, 11.906], [4.806, 7.936, 12.082], [1.126, 0.068, 12.527], [3.146, 1.374, 12.637], [3.351, 6.23, 12.697], [4.95, 2.78, 12.708], [1.296, 7.344, 13.661], [5.714, 0.823, 13.741], [3.421, 4.184, 13.888], [5.952, 5.898, 14.08], [3.85, 9.159, 14.124], [1.682, 2.69, 14.143], [5.987, 3.586, 14.684], [3.822, 6.881, 14.792], [1.705, 0.303, 14.802], [1.597, 5.216, 15.526], [3.805, 1.93, 15.477], [5.94, 8.337, 15.537], [3.715, 4.32, 16.275], [5.905, 1.109, 16.222], [1.628, 7.557, 16.255], [1.392, 2.611, 16.531], [3.545, 9.003, 16.58], [5.61, 5.769, 16.528], [3.168, 6.319, 17.554], [5.313, 3.089, 17.519], [1.058, 9.546, 17.558], [0.787, 4.571, 17.846], [2.955, 1.369, 17.854], [5.067, 7.734, 17.89], [2.91, 3.714, 18.573], [5.061, 0.525, 18.584], [0.774, 6.942, 18.572], [0.783, 2.126, 19.318], [2.897, 8.538, 19.326], [5.044, 5.327, 19.288], [2.92, 6.194, 20.023], [5.07, 2.907, 19.989], [0.798, 9.382, 20.044], [1.052, 4.726, 20.302], [3.182, 1.476, 20.336], [5.302, 7.944, 20.322], [3.511, 4.165, 21.281], [5.633, 0.938, 21.377], [1.331, 7.422, 21.376], [1.624, 2.719, 21.632], [3.757, 9.124, 21.7], [5.888, 5.95, 21.569], [3.783, 6.752, 22.308], [5.929, 3.559, 22.314], [1.663, 0.399, 22.401]]}}], "notes_on_the_results": {"notes": ["in cell 1 the two interfaces together are rich in the semiconductor's anions, as the search could choose among a face's endings and add atoms; a real contact with fewer to draw on could have another barrier", "the search could add or remove atoms at the chemical potentials given, as if from a reservoir, and the interface energy includes what that gained; had the two crystals been their only source, with pure elements left over, the same cells would give 1.78 J/m², or less if those elements reacted in turn"]}, "run_times": ["structure search with the learned potential PET-MAD (186 atoms): 892 s on 16 vCPUs (AMD EPYC).", "r²SCAN relaxation in our DFT code (186 atoms): 199 s on 16 vCPUs (AMD EPYC).", "r²SCAN single point in our DFT code (186 atoms): 1,171 s on 16 vCPUs (AMD EPYC)."]}